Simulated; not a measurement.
{"formula": "Ca2AgAu4Sn3", "space_group": "P-4m2", "property": "Bader charges", "method": {"name": "r²SCAN, with Bader's analysis of the density", "program": "our DFT code", "known_error": "In our tests on over 100 crystals, our DFT code's and VASP's mean charges of an element differed by 0.01 e in the median, and by about 0.3 e at most, in perchlorates, where our DFT code's match a calculation with all the electrons."}, "notes": ["Sites are numbered by element in the order of the structure's list, and are given only where an element's atoms differ by 0.05 e or more.", "A Bader charge is not an oxidation state: in a salt it's usually smaller, and in an alloy it also counts how the atoms share the space.", "Our own script averages the atoms' charges, and gives any maximum of the density on a bond between two like atoms of a non-metal or metalloid to those atoms.", "Electrons between the atoms, as in an electride, count as an atom's unless the density has a maximum there.", "The values leave out spin–orbit coupling."], "structure": {"cell": {"a": 4.573, "c": 11.291}, "sites": [["Ca", "2g", 0, 0.5, 0.2538], ["Ag", "1a", 0, 0, 0], ["Au", "1c", 0.5, 0.5, 0.5], ["Au", "1d", 0, 0, 0.5], ["Au", "2g", 0, 0.5, 0.8645], ["Sn", "1b", 0.5, 0.5, 0], ["Sn", "2g", 0, 0.5, 0.6332]], "relaxed_in": "r²SCAN", "starting_structure": "a calculated one from the Alexandria database"}, "values": {"mean_charges_e": {"Ca": 1.48, "Ag": -0.06, "Au": -0.96, "Sn": 0.32}, "charges_of_unlike_sites_e": {"Au1": -0.85, "Au2": -0.85, "Au3": -1.08}, "mean_basin_volumes_Å3": {"Ca": 15.8, "Ag": 21.4, "Au": 27.8, "Sn": 23.9}}, "ground_state": {"method": "r²SCAN", "program": "our DFT code", "energy_above_hull_meV_per_atom": 53, "magnetic_order": "none"}, "run_times": {"this_property": ["Our DFT code, r²SCAN single point with Bader charges (10 atoms, 384 k-points): 44 s on 4 vCPUs (AMD EPYC)."]}}